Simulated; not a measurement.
{"formula": "MgCo2Mn2O8", "space_group": "Imm2", "property": "band gap", "method": {"name": "HSE06, without phonons or spin–orbit coupling", "program": "dft", "known_error": "In our tests on 44 magnetic insulators of 3d metals, HSE06 missed the measured gap, mostly an edge of absorption, by 0.7 eV on average, and was usually too wide."}, "notes": ["Whether the gap is direct is judged in the zone of the magnetic cell, which is twice as large as the crystal's primitive cell and folds its bands.", "If this gap lies between the filled and the empty d levels of Co, HSE06 may overstate it, since in pyrite it sets such levels over 1 eV farther apart than GW does (Zhang and Jiang, 2021, Front. Chem. 9, 747972).", "Excitations within a partly filled d shell can absorb light far below this gap.", "The remaining notes are on the crystal's structure and ground state.", "r²SCAN+U can choose the wrong magnetic order, or give one to a crystal that really has none."], "caution": "The crystal's structure or ground state is in some doubt; see the notes after the results.", "structure": {"cell": {"a": 5.72, "b": 5.749, "c": 8.046}, "sites": [["Mg", "2a", 0, 0, 0], ["Co", "4c", 0.2471, 0, 0.3799], ["Mn", "4d", 0, 0.2448, 0.6246], ["O", "4c", 0.219, 0, 0.6161], ["O", "4c", 0.2774, 0, 0.1394], ["O", "4d", 0, 0.219, 0.3942], ["O", "4d", 0, 0.2783, 0.8641]], "relaxed_in": "r²SCAN+U (U = 2.3 eV on Co and 1.7 eV on Mn)", "starting_structure": "a calculated one from the Materials Project"}, "values": {"band_gap_eV": 3.17, "gap_type": "indirect", "least_direct_gap_eV": 3.3, "sizes_of_the_largest_moments_within_atomic_spheres_μB": {"Mn": 2.66}}, "ground_state": {"method": "r²SCAN+U", "program": "dft", "energy_above_hull_meV_per_atom": 31, "band_gap_eV": 2.0, "magnetic_order": "antiferromagnetic"}, "notes_on_the_results": {"notes": ["The remaining notes are on the crystal's structure and ground state.", "Learned potentials relaxed some other structures of this formula and put them higher, and DFT didn't calculate them, so one may still be lower."]}, "run_times": {"this_property": ["HSE06 single point with band energies (26 atoms, 36 k-points, bands at 7 k-points, spin-polarised): 88 s on 16 vCPUs (Intel Xeon)."]}}